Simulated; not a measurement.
{"material": "monolayer SnSe₂ on Ti₃C₂Cl₂", "family": "contacts to monolayer semiconductors", "design": {"channel": "SnSe2", "contact": "Ti3C2Cl2", "face": null}, "system": "monolayer SnSe₂ on Ti₃C₂Cl₂", "channel": "SnSe₂", "contact": "Ti₃C₂Cl₂", "contact_structure": "chlorine-ended MXene", "contact_face": "(0001)", "method": "One unstrained sheet on a slab of the contact, relaxed in r²SCAN+rVV10 by our DFT code, with 0.1 eV of Gaussian smearing, from a structure that the learned potential PET-MAD had chosen and relaxed. The free sheet's HSE06 band edges, with spin–orbit shifts from r²SCAN in VASP, are placed by the electrostatic potential at the sheet's innermost atoms. The values are the cells' weighted mean.", "check_against_measurements": {"summary": "Against published spectra of 18 monolayers on clean conductors (such as those of Bruix et al.), hole barriers were 0.20 eV off (root mean square, and 0.64 at worst), and the change from one channel to another 0.13 eV off, while three monolayer transistors' electron barriers (Xing et al. and Liu et al.) were 0.16 to 0.63 eV under the calculated ones. The change from one contact to another is much less sure: in those spectra it was 0.23 eV off, no better than predicting no change (0.20), and in devices, mostly of thicker flakes that were calculated as one sheet, it was 0.34 eV off against 0.42, a gain that rests on one laboratory's series, with only 5 of 14 large calculated changes measured at half their size or more. One more measured contact gave no result, as its relaxation didn't settle. A later comparison, with one spectrum each of MoSSe, WSSe, PtTe₂, phosphorene, arsenene and PbI₂ (such as that of Sakano et al.), was worse: their hole barriers were 0.38 eV off (0.73 for phosphorene), and a change of channel 0.41 eV, against 0.73 for predicting none. Beyond those, only the dichalcogenides of Mo and W, PtSe₂, InSe and GaSe were compared. The other properties, the metallic compounds and most of the other contacts weren't.", "properties": {"electron barrier": {"bar": "missed, with an error of 0.23 eV in a change of contact in spectra, against 0.20 for predicting no change, though it met the bar in devices and, over all the spectra, for a change of channel", "least_change_taken_as_resolved": "0.45 eV"}, "hole barrier": {"bar": "missed, with an error of 0.23 eV in a change of contact in spectra, against 0.20 for predicting no change, though it met the bar in devices and, over all the spectra, for a change of channel", "least_change_taken_as_resolved": "0.45 eV"}}, "failed": {"a barrier's change between two contacts, against spectra": "an error in a change of 0.23 eV, against a bar of 0.40 and 0.20 for predicting no change, though it beat that against devices"}}, "limits": "This is an ideal, clean and static contact to an undoped sheet, unlike a metal that is evaporated straight onto one. The free sheet's edges are moved rigidly, which leaves out the contact's screening of the gap and the mixing of their states. Barriers read from transistors can be far lower. Only pure Fe, Co and Ni have spin, and no charge density wave is looked for, though a contact's free top layer can relax into one. The sheet can shift one thin slab's work function by up to about 0.3 eV.", "definitions": "The electron barrier is the sheet's conduction edge less the Fermi level, and the hole barrier the Fermi level less its valence edge. The spacing is between the two facing planes of atoms. The work of separation parts the two without letting either relax.", "free_sheet": {"structure": "1T", "lattice_A": [3.816, 3.816], "ionisation_energy_eV": 6.482, "electron_affinity_eV": 5.047}, "values": {"electron_barrier_eV": 0.19, "hole_barrier_eV": 1.245, "work_function_of_slab_underside_eV": 4.532, "vacuum_level_change_on_adding_sheet_eV": 0.708, "rigid_work_of_separation_J_per_m2": 0.237, "spacing_between_outer_planes_A": 3.433}, "cells": [{"contact_thickness": "1 layer", "contact_strains": [0.0007, 0.0007], "area_A2": 113.51, "weight": 1, "values": {"electron_barrier_eV": 0.19, "hole_barrier_eV": 1.245, "work_function_of_slab_underside_eV": 4.532, "vacuum_level_change_on_adding_sheet_eV": 0.708, "rigid_work_of_separation_J_per_m2": 0.237, "spacing_between_outer_planes_A": 3.433}, "largest_force_eV_per_A": 0.007, "structure_from_learned_potential": {"cell_A": [[11.449, 0.0, 0.0], [-5.724, 9.915, 0.0], [0.0, 0.0, 28.638]], "symbols": ["Sn", "Se", "Se", "Sn", "Se", "Se", "Sn", "Se", "Se", "Sn", "Se", "Se", "Sn", "Se", "Se", "Sn", "Se", "Se", "Sn", "Se", "Se", "Sn", "Se", "Se", "Sn", "Se", "Se", "Cl", "Cl", "Cl", "Cl", "Cl", "Cl", "Cl", "Cl", "Cl", "Cl", "Cl", "Cl", "Cl", "Ti", "Ti", "Ti", "Ti", "Ti", "Ti", "Ti", "Ti", "Ti", "Ti", "Ti", "Ti", "Ti", "C", "C", "C", "C", "C", "C", "C", "C", "C", "C", "C", "C", "C", "Ti", "Ti", "Ti", "Ti", "Ti", "Ti", "Ti", "Ti", "Ti", "Ti", "Ti", "Ti", "Ti", "C", "C", "C", "C", "C", "C", "C", "C", "C", "C", "C", "C", "C", "Ti", "Ti", "Ti", "Ti", "Ti", "Ti", "Ti", "Ti", "Ti", "Ti", "Ti", "Ti", "Ti", "Cl", "Cl", "Cl", "Cl", "Cl", "Cl", "Cl", "Cl", "Cl", "Cl", "Cl", "Cl", "Cl"], "positions_A": [[5.648, 3.864, 20.062], [5.647, 6.065, 21.636], [7.565, 4.968, 18.483], [3.738, 7.166, 20.058], [3.735, 9.363, 21.636], [5.648, 8.268, 18.476], [1.827, 10.468, 20.062], [1.83, 12.672, 21.635], [3.737, 11.561, 18.482], [9.466, 3.856, 20.06], [9.466, 6.063, 21.634], [11.375, 4.958, 18.474], [7.558, 7.166, 20.061], [7.552, 9.368, 21.638], [9.46, 8.272, 18.475], [5.647, 10.467, 20.061], [5.646, 12.67, 21.635], [7.552, 11.573, 18.475], [13.281, 3.86, 20.056], [13.277, 6.062, 21.632], [15.19, 4.972, 18.476], [11.37, 7.163, 20.056], [11.366, 9.367, 21.635], [13.271, 8.268, 18.475], [9.461, 10.471, 20.062], [9.458, 12.677, 21.635], [11.361, 11.581, 18.486], [-0.003, 0.005, 15.029], [3.086, 0.757, 15.027], [0.877, 3.052, 15.027], [-1.332, 5.339, 15.022], [-3.53, 7.622, 15.028], [6.17, 1.521, 15.007], [3.962, 3.803, 15.02], [1.759, 6.1, 15.029], [-0.438, 8.388, 15.026], [9.242, 2.296, 15.009], [7.034, 4.569, 15.009], [4.838, 6.86, 15.027], [2.645, 9.157, 15.02], [4.404, 8.645, 13.33], [-3.963, 9.406, 13.331], [-0.44, 1.781, 13.327], [8.805, 4.069, 13.322], [6.602, 6.356, 13.327], [4.844, 0.252, 13.326], [2.642, 2.54, 13.329], [0.439, 4.831, 13.331], [-1.763, 7.118, 13.33], [7.928, 1.017, 13.321], [5.723, 3.303, 13.321], [3.522, 5.592, 13.33], [1.322, 7.881, 13.33], [9.69, 0.507, 12.284], [1.322, 1.269, 12.287], [-0.879, 3.559, 12.285], [-3.084, 5.848, 12.284], [6.165, 8.135, 12.287], [4.401, 2.03, 12.284], [2.201, 4.32, 12.288], [-0.0, 6.609, 12.288], [-2.203, 8.896, 12.287], [7.486, 2.795, 12.28], [5.282, 5.084, 12.284], [3.083, 7.371, 12.288], [0.881, 9.657, 12.284], [0.0, 0.001, 11.014], [3.081, 0.763, 11.014], [0.88, 3.052, 11.014], [-1.321, 5.341, 11.013], [-3.524, 7.629, 11.014], [6.163, 1.525, 11.011], [3.96, 3.814, 11.013], [1.76, 6.102, 11.014], [-0.441, 8.39, 11.014], [9.248, 2.29, 11.012], [7.044, 4.578, 11.012], [4.842, 6.865, 11.014], [2.642, 9.152, 11.013], [4.403, 8.644, 9.741], [-3.963, 9.406, 9.741], [-0.44, 1.78, 9.741], [8.807, 4.068, 9.741], [6.605, 6.356, 9.741], [4.844, 0.254, 9.741], [2.642, 2.542, 9.741], [0.44, 4.83, 9.741], [-1.761, 7.118, 9.741], [7.926, 1.017, 9.741], [5.724, 3.305, 9.741], [3.523, 5.593, 9.741], [1.321, 7.881, 9.741], [9.687, 0.508, 8.698], [1.321, 1.271, 8.698], [-0.881, 3.559, 8.698], [-3.082, 5.847, 8.698], [6.165, 8.135, 8.698], [4.403, 2.034, 8.698], [2.202, 4.322, 8.698], [0.0, 6.61, 8.698], [-2.202, 8.898, 8.698], [7.486, 2.796, 8.698], [5.284, 5.084, 8.698], [3.082, 7.372, 8.698], [0.881, 9.66, 8.698], [0.0, 0.0, 7.0], [3.082, 0.763, 7.0], [0.881, 3.051, 7.0], [-1.321, 5.339, 7.0], [-3.523, 7.627, 7.0], [6.165, 1.525, 7.0], [3.963, 3.813, 7.0], [1.761, 6.101, 7.0], [-0.44, 8.389, 7.0], [9.247, 2.288, 7.0], [7.045, 4.576, 7.0], [4.844, 6.864, 7.0], [2.642, 9.152, 7.0]]}, "structure_after_dft": {"cell_A": [[11.449, 0.0, 0.0], [-5.724, 9.915, 0.0], [0.0, 0.0, 28.638]], "symbols": ["Sn", "Se", "Se", "Sn", "Se", "Se", "Sn", "Se", "Se", "Sn", "Se", "Se", "Sn", "Se", "Se", "Sn", "Se", "Se", "Sn", "Se", "Se", "Sn", "Se", "Se", "Sn", "Se", "Se", "Cl", "Cl", "Cl", "Cl", "Cl", "Cl", "Cl", "Cl", "Cl", "Cl", "Cl", "Cl", "Cl", "Ti", "Ti", "Ti", "Ti", "Ti", "Ti", "Ti", "Ti", "Ti", "Ti", "Ti", "Ti", "Ti", "C", "C", "C", "C", "C", "C", "C", "C", "C", "C", "C", "C", "C", "Ti", "Ti", "Ti", "Ti", "Ti", "Ti", "Ti", "Ti", "Ti", "Ti", "Ti", "Ti", "Ti", "C", "C", "C", "C", "C", "C", "C", "C", "C", "C", "C", "C", "C", "Ti", "Ti", "Ti", "Ti", "Ti", "Ti", "Ti", "Ti", "Ti", "Ti", "Ti", "Ti", "Ti", "Cl", "Cl", "Cl", "Cl", "Cl", "Cl", "Cl", "Cl", "Cl", "Cl", "Cl", "Cl", "Cl"], "positions_A": [[5.646, 3.865, 20.027], [5.647, 6.068, 21.596], [7.564, 4.964, 18.445], [3.737, 7.167, 20.015], [3.738, 9.363, 21.596], [5.648, 8.268, 18.433], [1.827, 10.468, 20.026], [1.831, 12.674, 21.599], [3.736, 11.562, 18.445], [9.466, 3.859, 20.025], [9.468, 6.066, 21.595], [11.375, 4.956, 18.431], [7.557, 7.167, 20.02], [7.554, 9.37, 21.596], [9.46, 8.269, 18.433], [5.647, 10.468, 20.02], [5.649, 12.673, 21.595], [7.554, 11.572, 18.433], [13.28, 3.862, 20.014], [13.278, 6.064, 21.59], [15.192, 4.971, 18.434], [11.37, 7.164, 20.014], [11.367, 9.367, 21.595], [13.27, 8.267, 18.433], [9.46, 10.472, 20.021], [9.458, 12.678, 21.596], [11.364, 11.579, 18.447], [-0.0, 0.006, 15.011], [3.088, 0.76, 15.009], [0.879, 3.053, 15.011], [-1.329, 5.341, 15.005], [-3.527, 7.624, 15.011], [6.172, 1.524, 14.987], [3.966, 3.805, 15.002], [1.762, 6.102, 15.016], [-0.435, 8.391, 15.009], [9.244, 2.296, 14.99], [7.039, 4.571, 14.989], [4.842, 6.86, 15.01], [2.648, 9.159, 15.003], [4.404, 8.645, 13.315], [-3.963, 9.406, 13.317], [-0.44, 1.781, 13.313], [8.806, 4.069, 13.307], [6.604, 6.356, 13.312], [4.845, 0.253, 13.311], [2.642, 2.541, 13.315], [0.44, 4.831, 13.317], [-1.762, 7.119, 13.316], [7.928, 1.018, 13.306], [5.724, 3.304, 13.306], [3.523, 5.592, 13.316], [1.322, 7.882, 13.316], [9.69, 0.508, 12.287], [1.322, 1.271, 12.29], [-0.879, 3.561, 12.288], [-3.083, 5.85, 12.287], [6.165, 8.136, 12.29], [4.402, 2.032, 12.286], [2.201, 4.322, 12.291], [0.0, 6.61, 12.291], [-2.202, 8.897, 12.29], [7.486, 2.797, 12.282], [5.282, 5.086, 12.287], [3.083, 7.372, 12.291], [0.881, 9.659, 12.286], [0.001, -0.0, 11.023], [3.082, 0.762, 11.022], [0.881, 3.051, 11.023], [-1.32, 5.34, 11.022], [-3.523, 7.628, 11.023], [6.164, 1.524, 11.019], [3.962, 3.814, 11.021], [1.761, 6.101, 11.024], [-0.44, 8.389, 11.022], [9.248, 2.288, 11.02], [7.045, 4.577, 11.019], [4.843, 6.864, 11.022], [2.643, 9.151, 11.022], [4.403, 8.644, 9.754], [-3.963, 9.406, 9.754], [-0.44, 1.78, 9.754], [8.807, 4.068, 9.754], [6.605, 6.356, 9.754], [4.844, 0.254, 9.754], [2.642, 2.542, 9.754], [0.44, 4.83, 9.754], [-1.761, 7.118, 9.754], [7.926, 1.017, 9.754], [5.724, 3.305, 9.754], [3.523, 5.593, 9.754], [1.321, 7.881, 9.754], [9.687, 0.508, 8.732], [1.321, 1.271, 8.732], [-0.881, 3.559, 8.732], [-3.082, 5.847, 8.732], [6.165, 8.135, 8.732], [4.403, 2.034, 8.732], [2.202, 4.322, 8.732], [0.0, 6.61, 8.732], [-2.202, 8.898, 8.732], [7.486, 2.796, 8.732], [5.284, 5.084, 8.732], [3.082, 7.372, 8.732], [0.881, 9.66, 8.732], [0.0, 0.0, 7.034], [3.082, 0.763, 7.034], [0.881, 3.051, 7.034], [-1.321, 5.339, 7.034], [-3.523, 7.627, 7.034], [6.165, 1.525, 7.034], [3.963, 3.813, 7.034], [1.761, 6.101, 7.034], [-0.44, 8.389, 7.034], [9.247, 2.288, 7.034], [7.045, 4.576, 7.034], [4.844, 6.864, 7.034], [2.642, 9.152, 7.034]]}}], "notes_on_the_results": {"notes": ["in the slab's own method the sheet's conduction edge lies at +0.00 eV from the Fermi level, so with 0.1 eV of smearing electrons enter that band and hold the Fermi level there; the electron barrier uses HSE06's edge with its spin–orbit shift, which lies at +0.19 eV from that one"]}, "run_times": ["starting structure from the learned potential PET-MAD (118 atoms): 46 s on 16 vCPUs (AMD EPYC).", "r²SCAN+rVV10 relaxation in our DFT code (118 atoms): 243 s on 60 vCPUs (AMD EPYC).", "r²SCAN+rVV10 single point in our DFT code (118 atoms): 253 s on 60 vCPUs (AMD EPYC).", "r²SCAN+rVV10 single points on the whole and its two parts in our DFT code (118 atoms): 146 s on 60 vCPUs (AMD EPYC)."]}